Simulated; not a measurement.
{"reaction": "MoCl4(thf)2 + NH3 → MoCl3(NH2)(thf)2 + HCl", "what": "Exchange of Cl in tetrachlorobis(tetrahydrofuran)molybdenum with NH3, in the gas", "ligands": {"thf": "tetrahydrofuran", "NH2": "amido"}, "about": "Each species is calculated as one uncharged molecule in vacuum, in its lowest form found, whatever its form in a real solid, liquid or vapour. Molecules are chosen to fill series, and some have never been made.", "series": ["Exchange of Cl in MoCl4Z2 (Z neutral) with NH3, in the gas", "Exchange of Cl in MoCl4(thf)2 with a co-reactant, in the gas"], "method": {"program": "The DFT code, in Gaussian basis sets, with all electrons and scalar relativity (X2C).", "structures": "Shapes, conformers and spins were searched with the learned potential OrbMol-v2. The lowest few of each spin were then relaxed in PBE0-D3(BJ), which also gave the harmonic vibrations. That used x2c-TZVPPall on C and H, and the energies' basis on other atoms.", "energies": "Single points on those structures, each with a search for lower electronic states, in x2c-TZVPPall (quadruple zeta from K on) with added diffuse functions, and with no counterpoise correction. Open shells are unrestricted, and so is a singlet where that lowers it. Each species has the spin that is lowest in ωB97M-V, which is the main method. ωB97M(2) is a double hybrid. Its second-order term can fail badly for a partly filled d shell, above all in the first row.", "thermal_terms": "An ideal gas at 1 bar, of rigid rotors with PBE0-D3(BJ)'s unscaled harmonic vibrations. The entropy of modes under about 100 cm⁻¹ is damped by Grimme's formula. Only one conformer counts, so entropies and free energies of floppy molecules are rough. All the methods share these terms, and the spin–orbit shift.", "charges_and_bond_orders": "Intrinsic charges and spin populations come from the DFT code's own form of intrinsic atomic orbitals, and bond orders are Wiberg–Mayer indices in similar orbitals.", "spin_orbit_coupling": "Its shift is that of self-consistent two-component PBE0, in a triple-zeta basis with spin–orbit core potentials on heavy atoms. A light degenerate radical has its first-order lowering instead, and a free F, Cl or Br atom has its hydride's shift plus that lowering (an atom's from the DFT code's built-in PBE atom)."}, "check_against_measurements": "This reaction counts as unchecked, as the check had too few cases like it. On 30 measured exchange enthalpies (nearly all the mean, per ligand, of replacing all of a centre's halides, methyls or hydrides with HF or water), ωB97M-V is off by a mean of 5 kJ/mol (11%), and passes the marks that were set beforehand.", "check_of_the_search": "Of 139 random reactions that were searched again, with 2.5 times the effort and other random starts, 0 of 263 species and 2 of 32 saddles came out over 4 kJ/mol lower. The largest fall in a barrier was 41 kJ/mol (13%). The reaction enthalpies moved by a mean of 0.1 kJ/mol (0.04%). That leaves out 1 whose repeat hadn't ended.", "products_less_reactants": {"enthalpy_at_298_K_kJ_per_mol": {"ωB97M-V": 23.4, "PBE0-D3(BJ)": 32.3, "r²SCAN-D4": 35.0, "ωB97M(2)": 26.3}, "agreement": "The 4 values agree on its sign. They span 12 kJ/mol, or 50% of ωB97M-V's.", "its_parts_kJ_per_mol": {"ωB97M-V electronic energy": 31.5, "spin–orbit shift": 0.7, "PBE0-D3(BJ) zero-point energy": -8.8, "heating to 298 K": 0.0}, "PBE0-D3(BJ)_entropy_at_298_K_J_per_mol_K": 14, "ωB97M-V_Gibbs_energy_at_1_bar_kJ_per_mol": {"298 K": 19, "500 K": 16, "700 K": 13}, "D3(BJ)_dispersion's_part_of_PBE0's_value_kJ_per_mol": 0.2}, "barrier": {"path": "One step, in the reactant's spin, in which one molecule of the co-reactant binds to the centre, and passes a hydrogen to the leaving ligand's donor atom. No other mechanism was searched, and one may be faster. Any complex of the two reactants isn't calculated here. Where a Lewis acid meets a base such as NH3 or H2O, the barrier from their complex can be higher by 100 kJ/mol or more.", "no_result": "In 32 tries the learned potential OrbMol-v2 found no saddle point that joins these reactants and products. That doesn't show that there is none."}, "species": [{"species": "MoCl4(thf)2", "name": "tetrachlorobis(tetrahydrofuran)molybdenum", "formula": "C8H16Cl4MoO2", "spin": "triplet", "⟨S²⟩_in_ωB97M-V": 2.01, "spins_tried": ["singlet", "triplet"], "electronic_energies_of_other_low_spins_over_this_one_kJ_per_mol": {"broken-symmetry singlet (a mixture of spins, with ⟨S²⟩ = 0.91 in ωB97M-V)": {"ωB97M-V": 27.5, "PBE0-D3(BJ)": 28.6, "r²SCAN-D4": 30.6, "ωB97M(2)": 25.9}}, "starts_relaxed": {"by the learned potential": 66, "by DFT, until clearly higher": 4}, "in_PBE0-D3(BJ)": {"bonds_to_the_centre": [{"ligand": "Cl", "count": 4, "distances_Å": {"Mo–Cl": 2.357}, "bond_order": 0.71, "relaxed_force_constant_N_per_m": 158, "ligand's_intrinsic_charge_e": -0.46}, {"ligand": "thf", "count": 2, "distances_Å": {"Mo–O": 2.054}, "bond_order": 0.48, "relaxed_force_constant_N_per_m": 179, "ligand's_intrinsic_charge_e": 0.28}], "angles_degrees": {"Cl–Mo–Cl": [89, 91, 180], "Cl–Mo–O": [90], "O–Mo–O": [180]}, "centre's_charge_e": {"intrinsic": 1.27, "Bader": 2.08}, "centre's_intrinsic_spin_population": 1.8, "dipole_moment_D": 0.01, "highest_filled_level_eV": -6.14, "orbital_gap_eV": 2.59, "zero_point_energy_kJ_per_mol": 642.9, "entropy_at_298_K_J_per_mol_K": 593, "strongest_harmonic_infrared_bands_[cm⁻¹,km/mol]": [[285, 68], [363, 285], [896, 433], [1050, 89], [3079, 53]], "atoms_Å": "Mo 0.000 0.000 0.000; Cl -2.013 1.199 -0.259; Cl -1.238 -1.864 0.728; Cl 1.237 1.864 -0.729; Cl 2.014 -1.198 0.260; C 0.715 0.766 4.205; C -0.136 1.980 3.851; C 0.004 2.052 2.349; O 0.142 0.661 1.940; C 0.395 -0.198 3.088; H 1.776 1.024 4.195; H 0.473 0.343 5.180; H -1.178 1.814 4.129; H 0.206 2.897 4.328; H -0.857 2.453 1.817; H 0.907 2.566 2.020; H -0.517 -0.772 3.256; H 1.202 -0.872 2.806; C -0.731 -0.768 -4.201; C 0.127 -1.978 -3.853; C 0.001 -2.051 -2.350; O -0.144 -0.661 -1.940; C -0.406 0.198 -3.086; H -1.791 -1.030 -4.180; H -0.500 -0.344 -5.177; H 1.167 -1.807 -4.140; H -0.214 -2.897 -4.328; H 0.869 -2.446 -1.826; H -0.896 -2.572 -2.014; H -1.211 0.870 -2.799; H 0.504 0.772 -3.261"}}, {"species": "NH3", "name": "ammonia", "formula": "H3N", "smiles": "N", "spin": "singlet"}, {"species": "MoCl3(NH2)(thf)2", "name": "amidotrichlorobis(tetrahydrofuran)molybdenum", "formula": "C8H18Cl3MoNO2", "spin": "triplet", "⟨S²⟩_in_ωB97M-V": 2.02, "spins_tried": ["singlet", "triplet"], "electronic_energies_of_other_low_spins_over_this_one_kJ_per_mol": {"broken-symmetry singlet (a mixture of spins, with ⟨S²⟩ = 0.97 in ωB97M-V)": {"ωB97M-V": 36.2, "PBE0-D3(BJ)": 35.9, "r²SCAN-D4": 39.3, "ωB97M(2)": 34.8}}, "starts_relaxed": {"by the learned potential": 46, "by DFT, until clearly higher": 5}, "in_PBE0-D3(BJ)": {"bonds_to_the_centre": [{"ligand": "Cl", "count": 1, "distances_Å": {"Mo–Cl": 2.307}, "bond_order": 0.83, "relaxed_force_constant_N_per_m": 197, "ligand's_intrinsic_charge_e": -0.41}, {"ligand": "Cl", "count": 2, "distances_Å": {"Mo–Cl": 2.391}, "bond_order": 0.62, "relaxed_force_constant_N_per_m": 151, "ligand's_intrinsic_charge_e": -0.53}, {"ligand": "NH2", "count": 1, "distances_Å": {"Mo–N": 1.887}, "bond_order": 1.28, "relaxed_force_constant_N_per_m": 411, "ligand's_intrinsic_charge_e": -0.11}, {"ligand": "thf", "count": 1, "distances_Å": {"Mo–O": 2.18}, "bond_order": 0.31, "relaxed_force_constant_N_per_m": 107, "ligand's_intrinsic_charge_e": 0.17}, {"ligand": "thf", "count": 1, "distances_Å": {"Mo–O": 2.245}, "bond_order": 0.24, "relaxed_force_constant_N_per_m": 81, "ligand's_intrinsic_charge_e": 0.14}], "angles_degrees": {"Cl–Mo–Cl": [93, 95, 172], "Cl–Mo–N": [89, 103], "Cl–Mo–O": [84, 86, 87, 89, 92, 161], "N–Mo–O": [95, 172], "O–Mo–O": [77]}, "centre's_charge_e": {"intrinsic": 1.28, "Bader": 2.06}, "centre's_intrinsic_spin_population": 1.9, "dipole_moment_D": 7.38, "highest_filled_level_eV": -5.75, "orbital_gap_eV": 3.41, "zero_point_energy_kJ_per_mol": 706.8, "entropy_at_298_K_J_per_mol_K": 613, "strongest_harmonic_infrared_bands_[cm⁻¹,km/mol]": [[340, 110], [656, 142], [902, 130], [918, 117], [1075, 118]], "atoms_Å": "Mo 0.000 0.000 0.000; Cl -0.254 2.246 -0.461; Cl -0.731 -0.721 -2.159; Cl 0.769 0.414 2.224; N 1.777 -0.351 -0.530; H 2.026 -0.617 -1.473; H 2.575 -0.221 0.078; C -0.116 -4.116 1.696; C -1.116 -4.253 0.554; C -1.563 -2.824 0.343; O -0.412 -2.024 0.696; C 0.598 -2.833 1.340; H 0.572 -4.957 1.771; H -0.635 -4.012 2.652; H -0.621 -4.630 -0.343; H -1.952 -4.911 0.787; H -2.376 -2.544 1.016; H -1.831 -2.578 -0.682; H 0.979 -2.262 2.184; H 1.401 -2.993 0.617; C -4.014 0.669 1.939; C -4.201 1.261 0.549; C -3.197 0.485 -0.278; O -2.146 0.114 0.650; C -2.515 0.493 1.995; H -4.520 -0.297 2.019; H -4.378 1.314 2.738; H -5.214 1.155 0.163; H -3.943 2.321 0.553; H -3.611 -0.440 -0.684; H -2.747 1.058 -1.085; H -2.164 -0.291 2.663; H -1.998 1.421 2.244"}}, {"species": "HCl", "name": "hydrogen chloride", "formula": "HCl", "smiles": "Cl", "spin": "singlet"}], "run_times": ["search over shapes, conformers and spins, with the learned potential OrbMol-v2, 4 runs (2 to 33 atoms): 9 to 665 s each on 4 vCPUs (AMD EPYC).", "PBE0-D3(BJ) relaxations and vibrations, in the DFT code, 2 runs (31 to 33 atoms): 2,385 to 2,610 s each on 16 vCPUs (AMD EPYC).", "single points in four functionals, with PBE0's charges and bond orders, in the DFT code, 4 runs (31 to 33 atoms): 279 to 503 s each on 16 vCPUs (AMD EPYC).", "PBE0-D3(BJ) relaxations and vibrations, in the DFT code, 2 runs (2 to 4 atoms): 4 to 7 s each on 4 vCPUs (AMD EPYC).", "single points in four functionals, with PBE0's charges and bond orders, in the DFT code, 2 runs (2 to 4 atoms): 8 to 15 s each on 4 vCPUs (AMD EPYC).", "PBE0 single points without and with spin–orbit coupling, in the DFT code, 2 runs (31 to 33 atoms): 132 to 171 s each on 16 vCPUs (AMD EPYC).", "PBE0 single points without and with spin–orbit coupling, in the DFT code, 2 runs (2 to 4 atoms): 3 s each on 4 vCPUs (AMD EPYC).", "search for the saddle point, with the learned potential OrbMol-v2 (35 atoms): 1,435 s on 4 vCPUs (AMD EPYC)."]}